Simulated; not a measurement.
{"title": "The resistivity that dilute F adds to RhAl", "method": "Plane-wave PAW DFT in our DFT code, at 570 eV with a Fermi–Dirac smearing of 0.1 eV. In a small cell of 64 sites, r²SCAN relaxed each defect from one or more shaken starts with no symmetry, and the lowest end was searched for lower electronic and magnetic states in each functional but LAK, which is run without spin, and only where r²SCAN finds no moment. A moment that gains under 0.01 eV is dropped. That form, and up to two within 0.2 eV of it, were then relaxed with their symmetry held in a large cell of 216 sites at the crystal's own lattice, which chose between them. The resistivity is that of a lone defect in the infinite metal, to all orders in the large cell's self-consistent potential (on 3×3×3 k-points), and is averaged over its equivalent sites and orientations. One at.% is one defect for each 100 of the crystal's atoms. PBEsol, RPBE and LAK take the same structure, scaled to their own volume of the crystal. It's the cold, dilute limit, with no phonons, clusters or Kondo effect, and with no spin–orbit coupling unless that is named.", "our tests": "In our r²SCAN tests on about ten symmetric defects in six good metals, a denser mesh or a smearing of 0.04 eV changed the resistivity by at most 2%, and a cell of half the size by at most 4% (or 5% for one very weak scatterer). On 28 impurities' places, about twice as many fresh starts of the same kinds found nothing lower by more than about 0.01 eV, but other kinds of start often did. The functionals' spread is no bound on the error. Every guest between the sites also had a separate search, which began with it in a host atom's place. That found a lower form for about one in twelve, all in compounds, and their records give that form or tell of it. About half of all the guests between the sites also had a wider search in VASP, which led to a form lower than ours for about 4% of them, so some of the rest probably have one too. Where H, B, C, N, O, F, P, S, Cl or Ar stands for a host atom, it was also searched from farther off that site. That found a lower form or pair at about one site in five, as their records say. Other guests had that search only in a few roomy hosts. About 600 of the searched sites also had a wider search in VASP, which led to a still lower form or pair at about 4% of them, so some of the rest probably have one too.", "lab check": "This method passed its lab check on elemental metals. The main method differed from the measured residual resistivities of 67 solutes and vacancies, in 12 elemental metals, by 30% on average, where our limit for passing is 35%. The 6 vacancies were off by a factor of 1.6 on average (5 too high), and the 12 solutes in cobalt by a factor of 1.6 on average (11 too low). The worst was a magnetic solute, too low by a factor of 4.9 in r²SCAN, but within a quarter in three other functionals. The main method differed from 6 less certain values, among them Ru's only two, by a factor of 2.3 on average. We found no measurement for Rh, Ir or a compound.", "host": {"formula": "RhAl", "structure": "CsCl type", "space group": "Pm-3m (221)", "a, b and c in r²SCAN, Å": [2.979, 2.979, 2.979]}, "defects": [{"defect": "F between the sites", "the added resistivity in the dilute limit, in µΩ·cm per at.%, as a mean over directions": {"r²SCAN": 8.25, "PBEsol": 7.67, "RPBE": 7.76, "LAK": 9.13}, "the methods' range, as % of their mean": 18, "that resistivity from the small cell, in r²SCAN": {"relaxed": 7.73}, "the relaxed defect, in r²SCAN": {"nearest atoms' distances from it, Å (and those of their sites in the perfect crystal)": ["2 Al at 1.77 (1.49)"], "largest move of a host atom, Å": 0.28, "swelling of the crystal at a fixed number of sites, Å³, from the stress": 15.0, "Bader charge, e": -1.02, "host atoms' median Bader charges, e": {"Rh": -2.15, "Al": 2.15}}, "search": {"starts": 5, "of which ended in this form": 5}}, {"defect": "F bound to a vacancy on the Rh site", "the added resistivity in the dilute limit, in µΩ·cm per at.%, as a mean over directions": {"r²SCAN": 22.9, "PBEsol": 22.7, "RPBE": 21.3, "LAK": 23.7}, "the methods' range, as % of their mean": 11, "that resistivity from the small cell, in r²SCAN": {"relaxed": 30.7, "with the host's atoms left on their sites": 39.1}, "the relaxed defect, in r²SCAN": {"nearest atoms' distances from it, Å (and those of their sites in the perfect crystal)": ["2 Al at 1.95 (2.05)"], "largest move of a host atom, Å": 0.18, "distance from the site's middle, Å": 0.7, "swelling of the crystal at a fixed number of sites, Å³, from the stress": 1.0, "Bader charge, e": -1.01, "host atoms' median Bader charges, e": {"Rh": -2.14, "Al": 2.15}}, "search": {"starts": 6, "of which ended in this form": 6}, "doubts": ["Some of these results are doubtful; see the notes after them."], "notes_on_the_results": {"doubts": ["The small cell's value is 34% higher, so the large one's may not have converged."]}}, {"defect": "F on the Al site", "the added resistivity in the dilute limit, in µΩ·cm per at.%, as a mean over directions": {"r²SCAN": 10.5, "PBEsol": 10.1, "RPBE": 9.78, "LAK": 11.0}, "the methods' range, as % of their mean": 12, "that resistivity from the small cell, in r²SCAN": {"relaxed": 13.5, "with the host's atoms left on their sites": 19.1}, "the relaxed defect, in r²SCAN": {"nearest atoms' distances from it, Å (and those of their sites in the perfect crystal)": ["8 Rh at 2.64 (2.58)", "6 Al at 2.93 (2.98)"], "largest move of a host atom, Å": 0.07, "swelling of the crystal at a fixed number of sites, Å³, from the stress": -1.6, "Bader charge, e": -0.74, "host atoms' median Bader charges, e": {"Rh": -2.13, "Al": 2.15}}, "search": {"starts": 6, "of which ended in this form": 5, "next lowest ends, in r²SCAN": [{"eV higher, in the large cell": 0.06, "nearest atoms": {"Al": 1}, "shortest distance, Å": 1.82}]}, "doubts": ["Some of these results are doubtful; see the notes after them."], "notes_on_the_results": {"doubts": ["The small cell's value is 29% higher, so the large one's may not have converged."]}}], "where it sits": {"about": "Each place's energy over the lowest one's, in eV, with any host atom that it replaces returned to the crystal. Vibrations are left out, and this doesn't say how much dissolves. The energies depend on the host's chemical potentials, and are given at the two outer bounds, where one of its own point defects costs nothing. A compound that forms a second phase first can stop an eV or more short of either. A functional is left out if those defects lack it, or if in it they would form by themselves. A place that is lowest at both bounds is lowest at any composition, and otherwise these don't settle it. From the small cell to the large one, the difference between the host's two chemical potentials moves in r²SCAN by about 0.4 eV at the bound that is rich in Rh and 0.4 eV at the bound that is rich in Al, so these energies may not have converged.", "at the bound that is rich in Rh": {"between the sites": {"r²SCAN": 1.32, "PBEsol": 1.6, "RPBE": 1.35}, "on the Al site": {"r²SCAN": 0.0, "PBEsol": 0.0, "RPBE": 0.0}}, "at the bound that is rich in Al": {"between the sites": {"r²SCAN": 2.6, "PBEsol": 2.83, "RPBE": 2.58}, "bound to a vacancy on the Rh site": {"r²SCAN": 0.0, "PBEsol": 0.0, "RPBE": 0.0}, "on the Al site": {"r²SCAN": 2.92, "PBEsol": 3.07, "RPBE": 2.74}}, "halfway between those": {"between the sites": {"r²SCAN": 1.78, "PBEsol": 1.92, "RPBE": 1.82}, "bound to a vacancy on the Rh site": {"r²SCAN": 0.0, "PBEsol": 0.0, "RPBE": 0.0}, "on the Al site": {"r²SCAN": 1.28, "PBEsol": 1.23, "RPBE": 1.23}}}, "series": ["The resistivity of F between the sites in conductors for wiring", "The resistivity of foreign atoms between the sites of RhAl", "The resistivity of F in place of an atom in conductors for wiring", "The resistivity of foreign atoms on the Rh site of RhAl", "The resistivity of foreign atoms on the Al site of RhAl"], "structures, in r²SCAN": {"crystal": {"primitive vectors, Å": [[2.979, 0.0, 0.0], [0.0, 2.979, 0.0], [0.0, 0.0, 2.979]], "atoms, Å": ["Rh 0 0 0", "Al 1.4895 1.4895 1.4895"], "supercell, in primitive vectors": [[3, 3, 3], [-3, 3, -3], [-3, 3, 3]]}, "F between the sites": {"place in the crystal, Å": [0.0, 1.489, 1.489], "nearest atoms, from there": ["F 0 0 0", "Al 1.77 0 0", "Al -1.77 0 0", "Rh 0 -1.673 1.673", "Rh 0 -1.673 -1.673", "Rh 0 1.673 -1.673", "Rh 0 1.673 1.673", "Al 1.46 0 2.992", "Al 1.46 0 -2.992", "Al -1.46 2.992 0", "Al -1.46 -2.992 0", "Al -1.46 0 2.992", "Al 1.46 2.992 0", "Al 1.46 -2.992 0", "Al -1.46 0 -2.992", "Rh 2.985 -1.505 1.505", "Rh 2.985 -1.505 -1.505", "Rh 2.985 1.505 -1.505", "Rh -2.985 1.505 -1.505", "Rh -2.985 1.505 1.505", "Rh -2.985 -1.505 1.505", "Rh 2.985 1.505 1.505", "Rh -2.985 -1.505 -1.505", "Al 4.506 0 0", "Al -4.506 0 0"]}, "F bound to a vacancy on the Rh site": {"place in the crystal, Å": [0.0, 0.0, 0.0], "nearest atoms, from there": ["F 0 0.494 0.494", "Al 1.442 1.425 1.425", "Al 1.436 -1.428 -1.428", "Al -1.436 -1.428 -1.428", "Al -1.442 1.425 1.425", "Al 1.463 1.464 -1.481", "Al -1.463 -1.481 1.464", "Al 1.463 -1.481 1.464", "Al -1.463 1.464 -1.481", "Rh 0 0.006 -3.015", "Rh 0 -3.015 0.006", "Rh 3.048 -0.013 -0.013", "Rh -3.048 -0.013 -0.013", "Rh 0 -0.065 3.144", "Rh 0 3.144 -0.065", "Rh 0 2.941 2.941", "Rh 2.962 -0.006 2.961", "Rh 2.962 2.961 -0.006", "Rh -2.962 2.961 -0.006", "Rh -2.962 -0.006 2.961", "Rh 0 -2.966 -2.966", "Rh 2.976 -2.975 -0.002", "Rh 2.976 -0.002 -2.975", "Rh -2.976 -2.975 -0.002", "Rh -2.976 -0.002 -2.975", "Rh 0 2.981 -2.988", "Rh 0 -2.988 2.981"]}, "F on the Al site": {"place in the crystal, Å": [1.489, 1.489, 1.489], "nearest atoms, from there": ["F 0 0 0", "Rh -1.527 -1.527 1.527", "Rh 1.527 -1.527 1.527", "Rh 1.527 -1.527 -1.527", "Rh 1.527 1.527 -1.527", "Rh -1.527 -1.527 -1.527", "Rh -1.527 1.527 -1.527", "Rh -1.527 1.527 1.527", "Rh 1.527 1.527 1.527", "Al 0 0 2.93", "Al 0 0 -2.93", "Al 2.93 0 0", "Al 0 2.93 0", "Al 0 -2.93 0", "Al -2.93 0 0", "Al 2.969 -2.969 0", "Al 0 2.969 -2.969", "Al 2.969 0 2.969", "Al 2.969 0 -2.969", "Al 2.969 2.969 0", "Al -2.969 2.969 0", "Al -2.969 -2.969 0", "Al -2.969 0 2.969", "Al 0 2.969 2.969", "Al 0 -2.969 2.969", "Al 0 -2.969 -2.969", "Al -2.969 0 -2.969"]}}, "run_times": ["r²SCAN relaxation of the perfect crystal in our DFT code (2 atoms): 7 s on 8 vCPUs (AMD EPYC).", "r²SCAN relaxations from several starts, without symmetry, in our DFT code, 3 runs (64 to 65 atoms): 1,226 to 1,733 s each on 16 vCPUs (AMD EPYC 9755, Intel Xeon, Intel Xeon 6975P-C).", "r²SCAN search for lower electronic states in our DFT code, 3 runs (64 to 65 atoms): 242 to 869 s each on 16 vCPUs (AMD EPYC, Intel Xeon, Intel Xeon 6975P-C).", "PBEsol stresses of the perfect crystal, for its volume, in our DFT code (2 atoms): 11 s on 8 vCPUs (AMD EPYC).", "PBEsol search for lower electronic states in our DFT code, 3 runs (64 to 65 atoms): 112 to 1,080 s each on 16 vCPUs (Intel Xeon, Intel Xeon 6975P-C).", "RPBE stresses of the perfect crystal, for its volume, in our DFT code (2 atoms): 11 s on 8 vCPUs (AMD EPYC).", "RPBE search for lower electronic states in our DFT code, 3 runs (64 to 65 atoms): 90 to 376 s each on 16 vCPUs (AMD EPYC 9R45, Intel Xeon, Intel Xeon 6975P-C).", "r²SCAN relaxation in our DFT code, 4 runs (216 to 217 atoms): 127 to 523 s each on 16 vCPUs (AMD EPYC, Intel Xeon, Intel Xeon 6975P-C).", "r²SCAN residual resistivity in our DFT code, 8 runs (64 to 217 atoms): 31 to 1,164 s each on 16 vCPUs (AMD EPYC, Intel Xeon, Intel Xeon 6975P-C, Intel Xeon Platinum 8488C).", "PBEsol residual resistivity in our DFT code, 3 runs (216 to 217 atoms): 242 to 760 s each on 16 vCPUs (Intel Xeon, Intel Xeon 6975P-C).", "RPBE residual resistivity in our DFT code, 3 runs (216 to 217 atoms): 297 to 572 s each on 16 vCPUs (Intel Xeon, Intel Xeon 6975P-C).", "LAK stresses of the perfect crystal, for its volume, in our DFT code (2 atoms): 11 s on 8 vCPUs (AMD EPYC).", "LAK residual resistivity in our DFT code, 2 runs (216 to 217 atoms): 299 to 376 s each on 16 vCPUs (Intel Xeon 6975P-C).", "r²SCAN single point on the perfect supercell in our DFT code, 2 runs (64 to 216 atoms): 6 to 36 s each on 16 vCPUs (AMD EPYC).", "PBEsol single point on the perfect supercell in our DFT code (216 atoms): 30 s on 16 vCPUs (AMD EPYC).", "RPBE single point on the perfect supercell in our DFT code (216 atoms): 38 s on 16 vCPUs (AMD EPYC).", "r²SCAN stresses of the perfect crystal, for its volume, in our DFT code (2 atoms): 8 s on 8 vCPUs (AMD EPYC).", "LAK residual resistivity in our DFT code, in which at least one calculation stopped for want of memory: 357 s on 16 vCPUs (Intel Xeon 6975P-C).", "LAK residual resistivity in our DFT code (216 atoms): 27 s on one H100."]}